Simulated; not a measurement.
{"formula": "C5H3N3", "space_group": "P2_12_12_1", "property": "band gap", "method": {"name": "HSE06, without phonons or spin–orbit coupling, but for the values that name the coupling", "program": "dft", "known_error": "In our tests on crystals of molecules or rare-gas atoms, HSE06's gap was 2 to 4.6 eV narrower than our G₀W₀'s and 3.8 narrower than one measured band gap, though 0.3 above one edge of absorption."}, "caution": "The crystal's structure or ground state is in some doubt; see the notes after the results.", "structure": {"cell": {"a": 3.696, "b": 8.033, "c": 15.639}, "sites": [["C", "4a", 0.0474, 0.0846, 0.4002], ["C", "4a", 0.0533, 0.5278, 0.4178], ["C", "4a", 0.1163, 0.258, 0.3821], ["C", "4a", 0.1463, 0.5541, 0.7909], ["C", "4a", 0.2363, 0.5733, 0.3439], ["H", "4a", -0.0469, 0.6205, 0.4623], ["H", "4a", -0.0001, 0.5275, 0.7323], ["H", "4a", 0.214, 0.2977, 0.8285], ["N", "4a", -0.0094, 0.9444, 0.4094], ["N", "4a", -0.0087, 0.3689, 0.4378], ["N", "4a", 0.2052, 0.7143, 0.8092]], "relaxed_in": "r²SCAN+rVV10", "starting_structure": "a measured one from the Crystallography Open Database"}, "values": {"band_gap_eV": 4.73, "gap_type": "direct", "valence_top_at": "Γ", "conduction_bottom_at": "Γ", "least_direct_gap_eV": 4.73, "band_gap_with_spin_orbit_eV": 4.73}, "ground_state": {"method": "r²SCAN+rVV10", "program": "dft", "energy_above_hull_meV_per_atom": 335, "band_gap_eV": 3.5, "magnetic_order": "none"}, "notes_on_the_results": {"notes": ["Spin–orbit coupling doesn't change the gap in r²SCAN on this structure, and so is taken not to change HSE06's.", "The remaining notes are on the crystal's structure and ground state.", "Its volume ends 10% smaller and its cell's a ends 7% shorter than in the measured structure from which it began. The calculation leaves out thermal and zero-point expansion."]}, "run_times": {"this_property": ["HSE06 single point with band energies (44 atoms, 18 k-points, bands at 9 k-points): 41 s on 16 vCPUs (AMD EPYC).", "r²SCAN single point (44 atoms, 20 k-points): 22 s on 4 vCPUs (AMD EPYC).", "r²SCAN single point (44 atoms, 80 k-points): 17 s on 16 vCPUs (AMD EPYC).", "r²SCAN single point with band energies, 2 runs (44 atoms, 20 k-points): 10 s (bands at 15 k-points) and 18 s (bands at 44 k-points) on 16 vCPUs (AMD EPYC).", "r²SCAN+SOC single point with band energies (44 atoms, 20 k-points, with a search for the band edges over many further k-points): 1.7 min on 16 vCPUs (AMD EPYC).", "Together these used 52 vCPU-minutes.", "Of these, the runs added for a study of the band edges with spin–orbit coupling (methods run: r²SCAN, r²SCAN+SOC) used 41 vCPU-minutes.", "A calculation may also rest on runs that weren't added for it."]}}